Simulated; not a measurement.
{"series": "Films of NiZn (space group P4/mmm) with diffuse faces", "what_changes": "the face and the current's direction", "about": "These values are gathered from the members' own records, and the series may have further members that aren't given here. A pair of members is compared in the methods that have both. The methods disagree on it if two put it in opposite orders, each by more than any stated margin, and it's otherwise too close to tell if one is within that margin. Signs are counted likewise. A percentage is null where the mean size is within the margin. Agreement between methods doesn't show that they're right.", "quantities": [{"quantity": "the resistivity at 10 nm and 295 K, in µΩ cm", "methods_and_checks": ["Plane-wave PAW DFT, on perfect crystals, each at its functional's own 0 K lattice. Each film or square line is a flawless single crystal at 295 K, with the bulk's bands, and with walls that are assumed to scatter every electron diffusely. Grain boundaries, liners, surface states and confinement are left out, so the narrowest widths only show that model's limit. It's solved in the relaxation-time approximation, in which each state takes the transport time of the nearest patch of the Fermi surface in the bulk's full Boltzmann solution for scattering by phonons. A mean is over 192 evenly spread orientations, as for long grains in series. This model passed its lab check on elemental metals' films. With diffuse faces the main method differed from 16 measured rises in resistivity of thin single-crystal films, of 6 elemental metals and nearly all from one laboratory, by 39% on average (12 too low), where our limit for passing is 50%, and gave about half of the one magnet's. It differed from 12 less certain values by a factor of 1.5 on average. An earlier study of this model missed a stricter limit on more films. Lines are unchecked. No compound has a firm check. The indices count a conventional cell whose a, b and c are 2.69, 2.69 and 3.19 Å."], "members": [{"member": "(001), with the current along [100]", "r²SCAN": 17.1, "PBEsol": 16.4, "RPBE": 18.0}, {"member": "(001), with the current at right angles to [100]", "r²SCAN": 17.1, "PBEsol": 16.4, "RPBE": 18.0}, {"member": "(100), with the current along [010]", "r²SCAN": 14.5, "PBEsol": 13.9, "RPBE": 15.6}, {"member": "(100), with the current at right angles to [010]", "r²SCAN": 6.18, "PBEsol": 6.05, "RPBE": 6.68}, {"member": "(110), with the current along [001]", "r²SCAN": 4.76, "PBEsol": 4.62, "RPBE": 5.17}, {"member": "(110), with the current at right angles to [001]", "r²SCAN": 7.44, "PBEsol": 7.2, "RPBE": 8.19}, {"member": "(101), with the current along [010]", "r²SCAN": 11.2, "PBEsol": 10.9, "RPBE": 12.3}, {"member": "(101), with the current at right angles to [010]", "r²SCAN": 6.32, "PBEsol": 6.09, "RPBE": 6.95}, {"member": "(111), with the current along [1-10]", "r²SCAN": 10.9, "PBEsol": 10.5, "RPBE": 11.7}, {"member": "(111), with the current at right angles to [1-10]", "r²SCAN": 6.59, "PBEsol": 6.26, "RPBE": 7.08}], "agreement": {"margin": 0.1, "all methods": {"on_each_member's_sign": {"agree": 10, "disagree": 0}, "on_each_pair's_order": {"agree": 43, "disagree": 0, "too_close_to_tell": 2}}, "PBEsol against r²SCAN": {"on_each_member's_sign": {"agree": 10, "disagree": 0}, "on_each_pair's_order": {"agree": 43, "disagree": 0, "too_close_to_tell": 2}, "mean_difference": -0.377, "mean_absolute_difference_as_percent_of_the_mean_size": 3.7, "mean_absolute_difference_in_changes_between_members_as_percent_of_their_mean_size": 4.6}, "RPBE against r²SCAN": {"on_each_member's_sign": {"agree": 10, "disagree": 0}, "on_each_pair's_order": {"agree": 44, "disagree": 0, "too_close_to_tell": 1}, "mean_difference": 0.758, "mean_absolute_difference_as_percent_of_the_mean_size": 7.4, "mean_absolute_difference_in_changes_between_members_as_percent_of_their_mean_size": 5.4}}}]}